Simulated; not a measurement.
{"formula": "Mn3CrTe4", "space_group": "P-3m1", "property": "magnetocrystalline anisotropy and orbital moments", "method": {"name": "r²SCAN with spin–orbit coupling, in the projected form, by second variation, summed by tetrahedra", "program": "dft", "known_error": "On 20 ferromagnetic metals in our tests, given their measured structures and orders, it had the measured easy direction for 16 and the anisotropy constant within a factor of two for 10, but another order can reverse its sign. r²SCAN has no unique form for spins that can tilt. On 60 random magnets with small cells, in the DFT code but with smearing, older PAW data and coarser k-meshes, the spin–orbit part in its multicollinear form, which we trust less, differed from the projected form's by a median of 21%, and had the other sign for 6. In the projected form, second variation came within 10% of self-consistent runs for 56 of the 58 of those that had both."}, "notes": ["The anisotropy is for 0 K, and includes the dipolar energy. We haven't tested the orbital moments against measurements.", "The remaining notes are on the crystal's structure and ground state.", "r²SCAN can give a metal moments that are too large, or that the real one lacks, and can choose the wrong order.", "r²SCAN's large moments on Mn made several metals' volumes over 5% too large in our tests.", "r²SCAN puts the magnetic metals Cr, Fe and Co too low in energy beside many of their compounds, so this crystal's energy above the hull may be too high."], "values": {"anisotropy_constant_MJ_per_m3": -1.01, "anisotropy_energy_meV_per_magnetic_atom": -0.3, "easy_plane_at_right_angles_to": "c", "direction_is_clear_of_the_k_point_error": true, "spin_magnetisation_T": 0.06, "orbital_moments_μB": {"spins along c": {"Mn1": 0.031, "Mn2": 0.026, "Cr": 0.015, "Te1": 0.002, "Te2": 0.013}, "spins along a": {"Mn1": 0.033, "Mn2": 0.026, "Cr": 0.035, "Te1": 0.005, "Te2": 0.018}}}, "structure": {"cell": {"a": 4.117, "c": 13.09}, "sites": [["Mn", "1a", 0, 0, 0], ["Mn", "2c", 0, 0, 0.2528], ["Cr", "1b", 0, 0, 0.5], ["Te", "2d", "1/3", "2/3", 0.1263], ["Te", "2d", "1/3", "2/3", 0.6207]], "relaxed_in": "r²SCAN", "starting_structure": "a calculated one from the Materials Project"}, "ground_state": {"method": "r²SCAN", "program": "dft", "energy_above_hull_meV_per_atom": 77, "magnetic_order": "ferrimagnetic"}, "notes_on_the_results": {"notes": ["In the calculated order, spins are opposed in all of the Cr–Mn2 pairs at 3.24 Å and in all of the Mn1–Mn2 pairs at 3.31 Å. An element's sites are numbered as they come in the structure. The real crystal's pattern can be another.", "Spin–orbit coupling is added to the collinear state by second variation. In r²SCAN the spin moments within atomic spheres are Mn1 −4.35, Mn2 4.36, Cr −3.63, Te2 0.12 μB. The magnetic atoms are taken to be those of Mn1, Mn2 and Cr.", "The spins lie in the plane at right angles to c. Along c they cost 0.304 meV per magnetic atom more, so K = −1.01 MJ/m³, to within about 0.15 from the k-points and how they are summed.", "In meV per magnetic atom, the energy along a less that along c is made of −0.075 from spin–orbit coupling in second variation with smearing, −0.092 from removing the smearing and −0.137 from the dipolar fields between the atoms (without a sample's shape). Half the change in each element's spin–orbit energy is Mn −0.051, Cr +0.055, Te −0.046. That splits what two elements cause together equally between them, and would add up to the first part if second order were exact. Here the shares add up to −0.042, which is far from it, so they are at best a rough guide to which element causes the anisotropy.", "Orbital moments are means over a site's atoms, projected on orthogonalised (Löwdin) atomic orbitals, in second variation, and positive where parallel to the atom's spin.", "The anisotropy field 2|K|/M would be 42.0 T, but no field, magnetic hardness or energy product is given as a value where μ₀M is under 0.2 T.", "The dipolar part is summed over the spin density of the run without spin–orbit coupling. It leaves out each atom's field on itself, taking an atom to be all the points that lie nearest to it.", "In its projected form, r²SCAN sees the spin density only along the direction that is being tested, so a tilt of the spins away from that direction has no exchange field.", "The finest k-mesh has 6,075 points. The directions' energies are summed on it by tetrahedra, which have no smearing but converge more slowly with the k-mesh. The density, the spin and orbital moments and the elements' shares have a Gaussian smearing of 0.1 eV. The PAW data and the cutoff, of 528 eV, are the defaults of the DFT code."]}, "run_times": {"this_property": ["r²SCAN single point (8 atoms, 225 k-points, spin-polarised): 35 s on 4 vCPUs (Intel Xeon).", "NumPy and SciPy, dipolar sum over the spin density: 7 s on 4 vCPUs (Intel Xeon).", "r²SCAN single point with force-theorem magnetic anisotropy, continued from the converged state, 2 runs (8 atoms, 225 k-points, spin-polarised): 4.5 min (1,800-point k-mesh for the non-self-consistent bands) and 9.7 min (6,075-point k-mesh for the non-self-consistent bands) on 4 vCPUs (Intel Xeon).", "Together these used 59 vCPU-minutes."]}}